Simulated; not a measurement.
{"fragment": "CHNH2", "formula": "CH3N", "face": "Al₃Ta(110)", "about": "Part of a network of reactions for the thermal atomic layer deposition of Al3Ta on itself. The slab was cut from the crystal at rev-vdW-DF2's lattice (a = 3.846, c = 8.550 Å), and is 8.1 Å thick, with its lowest 57% of atoms held and Al outermost. In rev-vdW-DF2 it had the lowest surface energy of 23 endings of 9 low-index faces that aren't polar, each in its smallest cell, at chemical potentials midway between those of the film's equilibria with its two neighbouring solids. In rev-vdW-DF2's tests of this slab with Cl, CO and an adatom, a finer k-mesh than the energies' moved an energy of adsorption by up to 0.01 eV (0.7%), a wider cell (where the site was the same) by 0.01 eV (0.6%), and more held layers by 0.04 eV (2.3%), where the percentages are of those energies' mean size.", "method": "Plane-wave PAW DFT. rev-vdW-DF2 made the structures and vibrations, from starts that learned potentials proposed, and r²SCAN+rVV10, optB88-vdW and RPBE are single points on those structures. optB88-vdW is close kin to rev-vdW-DF2, so their agreement shows little, and RPBE has no dispersion, so it binds large fragments too weakly. A star marks what is adsorbed. Each fragment is alone in its cell on a clean face, where a film that grows is crowded and rough. Energies are electronic, with no zero-point energy unless they say so. The slab is Al66Ta18, with its lowest 48 atoms held, in a cell of 1.40 nm² by 25 Å, with a dipole correction. Its k-mesh is 2×2 shifted for structures and 3×3 for energies, which are extrapolated from a Gaussian smearing of 0.2 eV. Each energy had a search for lower electronic states. rev-vdW-DF2's also tested for a magnet, and the other methods have spin only where it found one. Free molecules and solids were relaxed in rev-vdW-DF2 too, in cells and meshes of their own, and each method has one cutoff for them and the slab. Atoms count as bonded within 1.22 times the sum of their covalent radii plus 0.1 Å, and hollows of different stacking aren't told apart. Wavenumbers are with the slab held still, so by the reduced mass the stretch of a bond to one of its atoms is too low, by up to about half where that atom is much the lighter.", "search": "The learned potential PET-MAD relaxed 40 starts, which were made by docking it at random sites. It then tried 16 changes to the lowest. Another learned potential relaxed 96 more starts. DFT relaxed 2 of the proposed structures.", "known_errors": ["Against 9 binding energies of H, O and small molecules on Ru, Rh and Ir, derived from measurements, the mean absolute error was 0.33 eV (29% of the mean size) in rev-vdW-DF2, 0.49 (43%) in r²SCAN+rVV10, 0.33 (29%) in optB88-vdW and 0.29 (25%) in RPBE. In rev-vdW-DF2, all of them were too strong. RPBE's error is mostly that of NH₃ and two alkanes, which it binds too weakly or not at all. In rev-vdW-DF2, 7 differences between them of over 0.2 eV (0.61 on average) were 25% off, and 100% had the right sign. So rev-vdW-DF2 missed our pass mark (0.2 eV and 25%, with differences under 50% off and 85% right in sign). Trends between faces are barely tested. No measured case had a halogen, a precursor or a large ligand, or was on Mo or a compound.", "A random 75 early fragments were searched again, about three times as hard and from another seed. In rev-vdW-DF2 that found a state over 0.1 eV lower (3% of a mean formation energy) in 6 of them, by at most 0.8 eV. The larger ones among them had had about 50 to 65 starts on PET-MAD, where later ones have 112."], "formation_energy_eV": {"reaction": "CH4(g) + NH3(g) → CHNH2* + 2 H2(g)", "rev-vdW-DF2": 1.3, "r²SCAN+rVV10": 1.46, "optB88-vdW": 1.27, "RPBE": 2.08, "range": "0.81 eV, 53% of their mean size (0.19 eV without RPBE)", "signs": "agree"}, "in_rev-vdW-DF2": {"bonded": "C to 2 Al and 1 Ta; N to 1 Al", "bonds_to_the_slab_Å": {"C1–Al(s)": [1.96, 2.42], "C1–Ta(s)": [2.38], "N3–Al(s)": [1.96]}, "own_bonds_Å": {"C1–H2": 1.1, "C1–N3": 1.51, "N3–H4": 1.03, "N3–H5": 1.03}, "bader_charge_e": -1.36, "bader_charges_e": {"C1": -0.86, "H2": -0.0, "N3": -1.21, "H4": 0.36, "H5": 0.35}, "work_function_eV": {"clean": 4.01, "with_it": 3.6}, "d_band_centre_of_the_bonded_atoms_when_clean_eV": 0.47, "largest_move_of_a_slab_atom_Å": 0.19, "poses_and_their_eV_above_it_on_the_structures_mesh": [["C to 2 Al and 1 Ta; N to 1 Al", 0.0], ["C to 2 Al; N to 1 Ta", 0.27]], "structure_Å": "C1 0.00 0.00 1.00; H2 -0.58 0.68 1.65; N3 1.23 -0.48 1.74; H4 1.02 -1.07 2.56; H5 1.82 0.31 2.04; Ta(s) 0.33 0.94 -1.16; Al(s) 1.84 -1.24 0.04; Al(s) -1.15 -1.30 0.09"}, "run_times": ["a search for a fragment's poses with the learned potential PET-MAD (89 atoms): 221 s on 16 vCPUs (Intel Xeon).", "relaxations with a learned potential, and not DFT (89 atoms): 15 s on one shared H100.", "rev-vdW-DF2 relaxation of a slab, 3 runs (84 to 89 atoms): 35 to 69 s each on 16 vCPUs (AMD EPYC).", "rev-vdW-DF2 single point on a slab, with a search for lower electronic states, 3 runs (84 to 89 atoms): 18 to 361 s each on 16 vCPUs (AMD EPYC, Intel Xeon).", "r²SCAN+rVV10 single point on a slab, with a search for lower electronic states, 2 runs (84 to 89 atoms): 126 to 257 s each on 16 vCPUs (AMD EPYC, Intel Xeon).", "optB88-vdW single point on a slab, with a search for lower electronic states, 2 runs (84 to 89 atoms): 29 to 40 s each on 16 vCPUs (AMD EPYC).", "RPBE single point on a slab, with a search for lower electronic states, 2 runs (84 to 89 atoms): 28 to 34 s each on 16 vCPUs (AMD EPYC).", "rev-vdW-DF2 force constants of an adsorbate by finite differences in the DFT code (89 atoms): 398 s on 16 vCPUs (AMD EPYC)."]}